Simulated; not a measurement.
{"formula": "Ti2NbMo", "space_group": "C2/m", "property": "plasma frequency and Fermi velocity", "method": {"name": "r²SCAN", "program": "The DFT code and BoltzTraP2 26.3.1", "known_error": "In our tests on 28 metals, its plasma frequencies missed the measured ones by 13% in the median and were mostly too high, most of all in the magnets Fe and FeSn, at 1.7 and 2.6 times the measured."}, "notes": ["BoltzTraP2 interpolated the bands from 2308 irreducible k-points. The sums over the Fermi surface are at 300 K, without spin–orbit coupling. The plasma frequency is Drude's, unscreened. All electrons are taken to have one mean free path λ, which isn't calculated. Correlations that make electrons heavier are left out.", "These are the figures of the magnetic order that is given, and can change much with that order.", "The remaining notes are on the crystal's structure and ground state.", "r²SCAN can give a metal moments that are too large, or that the real one lacks, and can choose the wrong order."], "structure": {"cell": {"a": 6.429, "b": 6.426, "c": 7.192, "beta": 114.24}, "sites": [["Ti", "4e", 0.25, 0.25, 0], ["Ti", "4i", 0.1219, 0, 0.264], ["Nb", "4i", 0.3737, 0, 0.7303], ["Mo", "4h", 0, 0.2501, 0.5]], "relaxed_in": "r²SCAN", "starting_structure": "a calculated one from the Alexandria database"}, "values": {"plasma_frequency_eV": 4.53, "rms_fermi_velocity_1e5_m_per_s": 3.28, "resistivity_times_mean_free_path_1e-16_ohm_m2": 8.46, "lowest_plasma_frequency_eV": 3.31, "highest_plasma_frequency_eV": 5.08, "resistivity_times_mean_free_path_along_best_axis_1e-16_ohm_m2": 6.85, "resistivity_times_mean_free_path_along_worst_axis_1e-16_ohm_m2": 14.8}, "ground_state": {"method": "r²SCAN", "program": "dft", "energy_above_hull_meV_per_atom": 47, "magnetic_order": "antiferromagnetic"}, "notes_on_the_results": {"notes": ["The plasma frequency is 5.08 eV along a, 4.99 along b and 3.31 normal to the ab plane, with a root mean square of 4.53. On their own k-mesh, these sums have 1.23 states per eV and atom at the Fermi level.", "The resistivity times λ is 6.85 × 10⁻¹⁶ Ω m² along a, 7.09 along b and 14.8 normal to the ab plane, with a harmonic mean of 8.46."]}, "run_times": {"this_property": ["r²SCAN single point with band energies, 7 runs (8 atoms, 700 k-points, spin-polarised): from 53 s (bands at 292 k-points) to 1.8 min (bands at 751 k-points) on 16 vCPUs (Intel Xeon), summing to 9.8 min.", "BoltzTraP2, band interpolation and Boltzmann transport, 3 runs (8 atoms, 18 bands): from 6 s (292 irreducible k-points) to 25 s (2,308 irreducible k-points) on 4 vCPUs (AMD EPYC), summing to 37 s.", "Together these used 2.7 vCPU-hours."]}}